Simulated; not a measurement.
{"formula": "B4C", "space_group": "R-3m", "property": "core-level shift in X-ray photoemission", "of": {"line": "C 1s", "reference": "graphite, in space group 194"}, "method": {"name": "r²SCAN without spin–orbit coupling, with a core electron taken out of one atom in a supercell of 120 atoms, and the valence electrons relaxed (ΔSCF). Our own script subtracts the reference crystal's result", "program": "VASP 6.6.1, with our DFT code and pydefect 0.10.1 for a charged supercell's images", "known_error": "In our tests on 31 lines of mostly covalent crystals with a gap and no oxygen or halogen, it missed the measured shifts by 0.3 eV on average, usually too high, and by about 0.9 in diamond, AlN and ZnS, while in ionic oxides most shifts were about 1 eV too high."}, "notes": ["The hole leaves the supercell charged. The screening part includes a correction of +0.28 eV for its periodic images, with the electrons' permittivity of 7.3 to 8.9 that our DFT code gives in r²SCAN.", "Counted from the valence band's top, as the known error's measurements of such crystals are too, a shift tells as much of that top as of the atom's charge. Counted from the Fermi level, as most spectra are, the line would lie higher by up to that top's real distance from the conduction band. The top is r²SCAN's, whose error differs between kinds of state, so a small shift between two crystals with unlike tops may be the functional's.", "The sites of C are numbered as the structure lists them, and a value without a site is the mean over its atoms.", "A positive shift is a higher binding energy than the reference's. The initial-state part is from the level's depth in the ground state, and the screening part is positive where the hole is screened less well than in the reference. Satellites, vibrations and surfaces are left out.", "The level's depth is from the crystal's own cell, and the screening part from two runs of the supercell with the same settings, with the hole and without. There the hole's atom is a species of its own, and the others may have softer PAW files.", "The reference was calculated at its measured structure.", "The remaining notes are on the crystal's structure and ground state.", "A real form can lie above another if it is made at high pressure or temperature. DFT can also misrank two forms, as r²SCAN puts rutile above anatase, and hcp Co above bcc.", "The gap in r²SCAN is typically 20 to 30% too narrow, by our tests."], "values": {"binding_energy_from_the_valence_band_top_eV": 283.87, "binding_energy_shift_eV": -0.53, "initial_state_part_eV": -0.43, "screening_part_eV": -0.1, "binding_energy_from_the_valence_band_top_by_site_eV": {"C1": 285.22, "C2": 283.19}, "binding_energy_shift_by_site_eV": {"C1": 0.82, "C2": -1.21}, "initial_state_part_by_site_eV": {"C1": 1.45, "C2": -1.38}, "screening_part_by_site_eV": {"C1": -0.63, "C2": 0.16}, "counted_from": "the valence band's top", "reference_counted_from": "the Fermi level"}, "structure": {"cell": {"a": 5.632, "c": 12.076}, "sites": [["B", "18h", 0.1079, 0.8921, 0.3861], ["B", "18h", 0.166, 0.834, 0.1404], ["C", "3a", 0, 0, 0], ["C", "6c", 0, 0, 0.1098]], "relaxed_in": "r²SCAN", "starting_structure": "a calculated one from the Alexandria database"}, "ground_state": {"method": "r²SCAN", "program": "our DFT code", "energy_above_hull_meV_per_atom": 78, "magnetic_order": "none"}, "notes_on_the_results": {"notes": ["The remaining notes are on the crystal's structure and ground state.", "The crystal lies 78 meV per atom above another structure of this formula, one from the Materials Project in space group Cm."]}, "run_times": {"this_property": ["Our DFT code, r²SCAN DFPT permittivity and Born charges with their ground state (15 atoms, 175 k-points, further k-points of its own for the field's response): 9 s on 16 vCPUs (AMD EPYC).", "pydefect, image-charge correction: 2 s on 4 vCPUs (AMD EPYC).", "Its runs, timed or not, include those on its reference."]}}